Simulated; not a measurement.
{"material": "HfO2 with Sc on 6.25% of the cation sites and H on 3.12% of the anion sites, stress-free", "series": ["HfO2 with 2 Sc on cation sites and 2 X on anion sites, in a cell of 32 formula units, stress-free: the element X changes", "Fluorite oxides with 2 Sc on cation sites and 2 H on anion sites, in a cell of 32 formula units, stress-free: the host changes", "HfO2 with 2 X on cation sites and 2 H on anion sites, in a cell of 32 formula units, stress-free: the element X changes", "HfO2 with n Sc on cation sites and n H on anion sites, in a cell of 32 formula units, stress-free: the number n changes"], "method": "Plane-wave PAW DFT in our DFT code, with static nuclei, in a neutral periodic cell of 32 formula units, Hf30Sc2O62H2. Structures were searched with the learned potential PET-MAD, which also proposed the steps, and relaxed on r²SCAN+rVV10's forces at the k-point (¼, ¼, ¼). Values in r²SCAN, PBEsol and LDA are each relaxed again in that functional, on its own lattice, and HSE06's are single points on the r²SCAN+rVV10 structures. Energies, gaps and charges are taken on four k-points that include Γ, after a search for lower electronic states, which also tries spin in the main method, and in the others if the gap is narrow. A gap is between the last filled and the first empty level there, a defect's included. The smooth cutoff is centred at 570 eV, or 510 eV in HSE06. The cell's edges are free and its angles held. The polar phase's long axis is a, its polar and spacer layers alternate along b, and its polar axis is c. Space groups are those of the pure oxides. The starting state was tested for a plateau by relaxing its atoms further, towards 0.001 eV/Å, and then its cell if they moved, and any fall of over 0.5 meV per formula unit was kept. The reversed states and any minimum on a route weren't tested so. The cations are in one fixed quasi-random arrangement. Coordinations are Hoppe's effective ones, with their weighted bond lengths. The dopants' and vacancies' sites aren't searched again in the reversed state, so it can differ in energy. Uniform reversal is a climbing elastic band on which the rows of anions along c are held in step, as is the ions' net shift along a and b. The atoms are otherwise free. A barrier is its top over the starting state. That top wasn't tested for a second unstable direction, so a lower way may lie beside it. The polarisation is half the charge that a reversal moves along c, by Berry phases. Those phases, and the images' and the reversed state's energies, are at (¼, ¼, ¼). The steepest slope is the field along c at which the band's own path would run downhill throughout. Nothing is relaxed in a field, so it only estimates the intrinsic coercive field. Real films switch by nuclei and moving walls, at lower fields. The free path holds no atoms, and its barrier depends on the cell's size. It was searched with PET-MAD, on which its way between the saddles rests. The other methods have only the saddle that is highest in the main one.", "known_errors": ["The checks against measurements give mean differences, for r²SCAN+rVV10 unless another method is named. Our marks were set beforehand. A value's is in brackets, and changes between compositions or stresses have to be within 50% of their size, with 80% going the right way.", "The polarisation by the tetragonal route, against spontaneous ones inferred from Y-doped HfO2 films: 12% off on 3 values (mark 20%). This met our marks.", "That polarisation, against √3 times the remanent one of (111) HfO2 films with Ce, Y or Zr: 2.1 times as large on 5 values (mark 20%); the changes are 46% off; 2 of 2 go the right way. This missed our marks. A remanent value counts only the part of a film that is polar and switches.", "The steepest slope of a uniform reversal's energy against its polarisation, on the route where it's least, against the coercive fields along c of (111) HfO2 films with Ce, Y or Zr: 7.7 times as large on 5 values (mark 50%). This missed our marks. Films switch by nuclei and moving walls.", "Barriers have no measured values. Other dopants weren't checked, nor the effects of vacancies or strain.", "VASP's r²SCAN+rVV10 differs by 4% on 22 barriers (of 74 meV per formula unit on average).", "In undoped crystals, on 24 barriers (of 106 meV per formula unit on average), the differences from the RPA are 5% for r²SCAN+rVV10, 7% for r²SCAN, 5% for PBEsol, 9% for LDA and 12% for HSE06.", "The free path is searched twice, the second time harder, and the lower sound one is kept. ", "Our DFT code warns that the Berry phases' mesh is coarse, but 2×2×4 k-points changed 15 polarisations by 0.3% at most.", "Another quasi-random arrangement of the dopants changed 48 uniform barriers by 11% on average, and 37 meV per formula unit at most."], "starting_state": {"r²SCAN+rVV10": {"a_b_c_A": [5.222, 5.016, 5.047], "volume_per_cation_site_A3": 33.05, "by_element": {"Sc": {"coordination": 6.9, "bond_A": 2.151, "bader_charge_e": 2.11}, "Hf": {"coordination": 6.8, "bond_A": 2.129, "bader_charge_e": 2.73}, "O": {"coordination": 3.4, "bond_A": 2.128, "bader_charge_e": -1.37}, "H": {"coordination": 3.0, "bond_A": 2.175, "bader_charge_e": -0.66}}, "mean_anion_shifts_from_fluorite_A": {"tetragonal_along_a": 0.347, "polar_along_c": 0.281, "antipolar_along_c": 0.282}}, "gap_eV": {"r²SCAN+rVV10": 4.78, "HSE06": 5.93}}, "uniform_reversal": {"by the tetragonal structure": {"motion": "The threefold oxygens go back through their fluorite sites, and the same layers end polar.", "barrier_meV_per_formula_unit": {"r²SCAN+rVV10": 79.2, "r²SCAN": 79.3, "PBEsol": 73.9, "LDA": 71.8, "HSE06": 74.6}, "polarisation_uC_per_cm2": {"r²SCAN+rVV10": 51.4, "r²SCAN": 49.9, "PBEsol": 51.9, "LDA": 54.2}, "steepest_slope_as_a_field_there_and_back_MV_per_cm": {"r²SCAN+rVV10": [18.4, 17.3], "r²SCAN": [17.9, 16.9], "PBEsol": [18.0, 16.9], "LDA": [17.6, 16.7]}, "reversed_state's_energy_meV_per_formula_unit": {"r²SCAN+rVV10": 5.8, "r²SCAN": 5.8, "PBEsol": 5.7, "LDA": 6.0}, "r²SCAN+rVV10": {"band": "It began as a straight one by the undistorted tetragonal structure, since a band by way of the relaxed tetragonal minimum was higher.", "anions'_mean_travel_against_the_cations_A": 0.564, "effective_charge_of_an_anion_over_that_travel_e": -1.88, "images": {"charge_switched_uC_per_cm2": [0.0, 6.8, 13.3, 20.2, 28.0, 36.3, 50.4, 66.6, 74.1, 82.1, 89.4, 96.0, 102.7], "energy_meV_per_formula_unit": [0.0, 9.3, 31.3, 56.4, 73.8, 78.2, 75.9, 79.1, 76.2, 61.0, 36.9, 15.2, 5.8], "largest_force_left_eV_per_A": 0.03}}, "top": {"r²SCAN+rVV10": {"a_b_c_A": [5.182, 5.044, 5.049], "volume_per_cation_site_A3": 32.99, "by_element": {"Sc": {"coordination": 6.6, "bond_A": 2.139, "bader_charge_e": 2.11}, "Hf": {"coordination": 6.5, "bond_A": 2.128, "bader_charge_e": 2.73}, "O": {"coordination": 3.3, "bond_A": 2.128, "bader_charge_e": -1.37}, "H": {"coordination": 2.6, "bond_A": 2.113, "bader_charge_e": -0.65}}, "mean_anion_shifts_from_fluorite_A": {"tetragonal_along_a": 0.279, "polar_along_c": -0.078, "antipolar_along_c": -0.06}}, "gap_eV": {"r²SCAN+rVV10": 4.92, "HSE06": 6.01}}}, "with the layers changing roles": {"motion": "The spacer layers turn polar as the polar ones turn into spacers. Halfway is the Pbcn structure, or the tetragonal one where the antipolar shift vanishes.", "barrier_meV_per_formula_unit": {"r²SCAN+rVV10": 102.3, "r²SCAN": 75.4, "PBEsol": 99.9, "LDA": 144.9, "HSE06": 62.4}, "HSE06_along_the_band": {"about": "The r²SCAN+rVV10 top is image 8, where the start is 0. HSE06 was run on each inner image whose r²SCAN+rVV10 energy over the start is positive and exceeds 80% of HSE06's at that top, and its highest counts as its top. Its own path wasn't relaxed.", "energy_by_image_meV_per_formula_unit": {"2": 39.1, "3": 57.5, "4": 54.9, "5": 31.2, "6": 13.4, "7": 32.8, "8": 59.2, "9": 62.4, "10": 48.4}}, "another_way": "In r²SCAN+rVV10 this band keeps an antipolar shift halfway, as the Pbcn structure does. A second band to the same state, begun by the tetragonal structure, has a barrier of 88.7 meV per formula unit. So this route's other values aren't for the lowest way to that state.", "polarisation_uC_per_cm2": {"r²SCAN+rVV10": 52.2, "r²SCAN": 50.4, "PBEsol": 52.7, "LDA": 55.2}, "steepest_slope_as_a_field_there_and_back_MV_per_cm": {"r²SCAN+rVV10": [18.8, 15.8], "r²SCAN": [18.0, 16.9], "PBEsol": [18.1, 15.4], "LDA": [23.6, 20.7]}, "reversed_state's_energy_meV_per_formula_unit": {"r²SCAN+rVV10": 19.5, "r²SCAN": 19.3, "PBEsol": 18.3, "LDA": 20.1}, "antipolar_shift_near_halfway_A": {"r²SCAN+rVV10": 0.4, "r²SCAN": 0.4, "PBEsol": 0.4, "LDA": 0.35}, "r²SCAN+rVV10": {"anions'_mean_travel_against_the_cations_A": 0.563, "effective_charge_of_an_anion_over_that_travel_e": -1.91, "images": {"charge_switched_uC_per_cm2": [0.0, 10.6, 21.8, 31.5, 39.3, 47.4, 52.2, 57.1, 66.2, 73.8, 83.4, 94.4, 104.5], "energy_meV_per_formula_unit": [0.0, 18.4, 60.2, 91.1, 100.1, 90.1, 81.5, 91.1, 102.4, 94.5, 68.7, 34.1, 19.5], "largest_force_left_eV_per_A": 0.04}}, "top": {"r²SCAN+rVV10": {"a_b_c_A": [5.5, 4.993, 5.116], "volume_per_cation_site_A3": 35.12, "by_element": {"Sc": {"coordination": 5.9, "bond_A": 2.103, "bader_charge_e": 2.12}, "Hf": {"coordination": 5.8, "bond_A": 2.082, "bader_charge_e": 2.73}, "O": {"coordination": 2.9, "bond_A": 2.083, "bader_charge_e": -1.37}, "H": {"coordination": 2.9, "bond_A": 2.127, "bader_charge_e": -0.66}}, "mean_anion_shifts_from_fluorite_A": {"tetragonal_along_a": 0.48, "polar_along_c": -0.086, "antipolar_along_c": 0.313}}, "gap_eV": {"r²SCAN+rVV10": 5.06, "HSE06": 6.21}}}, "across the cation planes": {"motion": "The threefold oxygens go on through a plane of cations, by the Pbcm structure. That moves charge the opposite way to the other two routes.", "barrier_meV_per_formula_unit": {"r²SCAN+rVV10": 157.6, "r²SCAN": 169.9, "PBEsol": 159.2, "HSE06": 186.7}, "polarisation_uC_per_cm2": {"r²SCAN+rVV10": 66.8, "r²SCAN": 67.9, "PBEsol": 66.5, "LDA": 66.2}, "steepest_slope_as_a_field_there_and_back_MV_per_cm": {"r²SCAN+rVV10": [16.8, 16.9], "r²SCAN": [17.7, 17.7], "PBEsol": [17.2, 17.2]}, "reversed_state's_energy_meV_per_formula_unit": {"r²SCAN+rVV10": -0.1, "r²SCAN": -0.1, "PBEsol": -0.1, "LDA": -0.1}, "no_field": "In LDA the band takes another way, or is too irregular for one.", "r²SCAN+rVV10": {"anions'_mean_travel_against_the_cations_A": 0.7, "effective_charge_of_an_anion_over_that_travel_e": -1.97, "images": {"charge_switched_uC_per_cm2": [0.0, 8.2, 19.6, 34.2, 50.3, 66.9, 83.2, 99.2, 113.9, 125.4, 133.5], "energy_meV_per_formula_unit": [0.0, 10.3, 44.1, 94.7, 139.7, 157.5, 140.2, 95.6, 44.8, 10.6, -0.1], "largest_force_left_eV_per_A": 0.05}}, "top": {"r²SCAN+rVV10": {"a_b_c_A": [5.252, 4.968, 4.953], "volume_per_cation_site_A3": 32.31, "by_element": {"Sc": {"coordination": 6.0, "bond_A": 2.101, "bader_charge_e": 2.09}, "Hf": {"coordination": 6.1, "bond_A": 2.109, "bader_charge_e": 2.71}, "O": {"coordination": 3.1, "bond_A": 2.096, "bader_charge_e": -1.36}, "H": {"coordination": 2.1, "bond_A": 2.083, "bader_charge_e": -0.66}}, "mean_anion_shifts_from_fluorite_A": {"tetragonal_along_a": 0.364, "polar_along_c": 0.619, "antipolar_along_c": 0.619}}, "gap_eV": {"r²SCAN+rVV10": 4.84, "HSE06": 5.89}}}}, "easiest_uniform_route": {"r²SCAN+rVV10": "by the tetragonal structure", "r²SCAN": "with the layers changing roles", "PBEsol": "by the tetragonal structure", "HSE06": "with the layers changing roles", "note": "r²SCAN+rVV10 counts the second band with the layers changing roles. The other methods have only the first bands."}, "lowest_free_path_found": {"search": "PET-MAD relaxed 14 paths, towards 3 reversed states. The one that was kept, by its r²SCAN+rVV10 top, began as the route across the cation planes, taken by single rows of oxygen. It has 6 high summits in PET-MAD, of which r²SCAN+rVV10 refined 2. No path began from the second, lower band with the layers changing roles, which might have led to a lower one.", "barrier_meV_per_formula_unit": {"r²SCAN+rVV10": 49.5, "r²SCAN": 54.1, "PBEsol": 49.3, "LDA": 48.4, "HSE06": 59.6}, "PET-MAD": {"deepest_well_on_the_way_under_both_polar_states_meV_per_formula_unit": 11}, "r²SCAN+rVV10": {"barrier_eV_per_cell": 1.58, "barrier_over_the_lowest_uniform_one": 0.62, "rows_of_oxygen_at_the_top": {"under a fifth of the way": 1, "on their way": 3, "over four fifths of the way": 4}}, "top": {"r²SCAN+rVV10": {"a_b_c_A": [5.211, 4.984, 5.047], "volume_per_cation_site_A3": 32.76, "by_element": {"Sc": {"coordination": 6.9, "bond_A": 2.144, "bader_charge_e": 2.1}, "Hf": {"coordination": 6.7, "bond_A": 2.127, "bader_charge_e": 2.72}, "O": {"coordination": 3.4, "bond_A": 2.124, "bader_charge_e": -1.36}, "H": {"coordination": 2.5, "bond_A": 2.124, "bader_charge_e": -0.65}}, "mean_anion_shifts_from_fluorite_A": {"tetragonal_along_a": 0.325, "polar_along_c": 0.79, "antipolar_along_c": 0.787}}, "gap_eV": {"r²SCAN+rVV10": 4.69, "HSE06": 5.77}}}, "changes": {"from": "HfO2, stress-free", "the barrier to uniform reversal by the tetragonal structure, in meV per formula unit": {"r²SCAN+rVV10": -6.4, "r²SCAN": -5.3, "PBEsol": -5.9, "LDA": -7.1, "HSE06": -5.6, "methods_agree_on_the_sign": "yes"}, "the barrier to uniform reversal with the layers changing roles, in meV per formula unit": {"r²SCAN+rVV10": 9.5, "r²SCAN": 9.9, "PBEsol": 9.6, "LDA": 10.3, "HSE06": 10.4, "methods_agree_on_the_sign": "yes"}, "the barrier to uniform reversal across the cation planes, in meV per formula unit": {"r²SCAN+rVV10": -10.1, "r²SCAN": -12.1, "PBEsol": -11.3, "HSE06": -13.4, "methods_agree_on_the_sign": "yes among these, but there is no value in LDA"}, "the barrier on the lowest free path found, in meV per formula unit": {"r²SCAN+rVV10": -11.4, "r²SCAN": -11.3, "PBEsol": -10.7, "LDA": -11.3, "methods_agree_on_the_sign": "yes"}, "the polarisation that reverses by the tetragonal structure, in μC/cm²": {"r²SCAN+rVV10": -2.5, "r²SCAN": -2.3, "PBEsol": -2.5, "LDA": -2.7, "methods_agree_on_the_sign": "yes"}, "the polarisation that reverses across the cation planes, in μC/cm²": {"r²SCAN+rVV10": -1.4, "r²SCAN": -1.4, "PBEsol": -1.2, "LDA": -1.2, "methods_agree_on_the_sign": "yes"}}, "r²SCAN+rVV10_structure_at_the_top_by_the_tetragonal_structure": {"cell_A": [[10.364, 0.0, 0.0], [0.0, 10.088, 0.0], [0.0, 0.0, 10.098]], "fractional_positions": {"Sc": "0.9968 0.0085 0.0312; 0.2498 0.5072 0.2788", "Hf": "0.9990 0.0018 0.5231; 0.0034 0.2474 0.2730; 0.0050 0.2487 0.7766; 0.9950 0.5033 0.0276; 0.9991 0.4975 0.5183; 0.0065 0.7493 0.2709; 0.0093 0.7466 0.7706; 0.2515 0.0005 0.2719; 0.2536 0.9993 0.7730; 0.2407 0.2434 0.0197; 0.2437 0.2517 0.5210; 0.2538 0.5021 0.7751; 0.2436 0.7460 0.0271; 0.2482 0.7492 0.5221; 0.4941 0.0050 0.0252; 0.4943 0.0015 0.5247; 0.5044 0.2428 0.2797; 0.5032 0.2518 0.7727; 0.4971 0.5060 0.0190; 0.4930 0.4996 0.5199; 0.5022 0.7443 0.2754; 0.5077 0.7509 0.7696; 0.7557 0.9996 0.2721; 0.7537 0.0074 0.7684; 0.7418 0.2460 0.0240; 0.7488 0.2505 0.5225; 0.7521 0.5021 0.2773; 0.7588 0.5056 0.7736; 0.7415 0.7464 0.0298; 0.7518 0.7499 0.5239", "O": "0.1447 0.1216 0.1497; 0.1020 0.1225 0.3972; 0.1497 0.1215 0.6461; 0.1039 0.1202 0.8980; 0.0909 0.3639 0.1327; 0.1476 0.3722 0.3906; 0.0951 0.3690 0.6389; 0.1559 0.3653 0.8844; 0.1419 0.6195 0.1463; 0.1029 0.6262 0.3994; 0.1519 0.6245 0.6493; 0.1023 0.6155 0.8960; 0.0983 0.8685 0.1385; 0.1549 0.8717 0.3893; 0.0988 0.8708 0.6370; 0.1592 0.8598 0.8821; 0.3926 0.1404 0.1436; 0.3518 0.1289 0.3966; 0.3994 0.1297 0.6472; 0.3508 0.1271 0.8964; 0.4002 0.3816 0.3798; 0.3452 0.3823 0.6364; 0.4021 0.3795 0.8924; 0.3944 0.6251 0.1465; 0.3550 0.6321 0.3985; 0.4024 0.6283 0.6475; 0.3533 0.6303 0.8967; 0.3449 0.8860 0.1335; 0.4058 0.8833 0.3850; 0.3494 0.8806 0.6368; 0.4142 0.8855 0.8833; 0.6437 0.1160 0.1467; 0.6041 0.1139 0.3966; 0.6484 0.1250 0.6463; 0.6004 0.1231 0.8962; 0.5767 0.3612 0.1328; 0.6517 0.3630 0.3844; 0.5944 0.3701 0.6356; 0.6559 0.3721 0.8866; 0.6434 0.6146 0.1468; 0.6032 0.6155 0.3955; 0.6528 0.6246 0.6467; 0.6041 0.6238 0.8966; 0.5916 0.8630 0.1340; 0.6577 0.8607 0.3829; 0.6008 0.8731 0.6367; 0.6714 0.8694 0.8857; 0.8915 0.1353 0.1488; 0.8520 0.1260 0.3984; 0.8995 0.1292 0.6463; 0.8512 0.1302 0.8957; 0.8353 0.3877 0.1325; 0.8992 0.3790 0.3863; 0.8446 0.3828 0.6361; 0.9070 0.3895 0.8839; 0.8929 0.6317 0.1481; 0.8530 0.6266 0.3979; 0.9043 0.6265 0.6451; 0.8549 0.6460 0.8927; 0.8457 0.8852 0.1284; 0.9050 0.8802 0.3876; 0.8515 0.8781 0.6448", "H": "0.3288 0.3879 0.1268; 0.9217 0.8929 0.8757"}}, "notes_on_the_results": {"doubts": ["In LDA the band across the cation planes settled on another way than in r²SCAN+rVV10, so its top (150.8 meV per formula unit) isn't counted as this route's barrier."]}, "run_times": ["tighter r²SCAN+rVV10 relaxations of the phases in our DFT code, 15 runs (96 atoms): 70 to 155 s each on 8 vCPUs (AMD EPYC 9755).", "one route's r²SCAN+rVV10 relaxations and elastic bands in our DFT code, with starts and steps from PET-MAD, 5 runs (96 atoms): 773 to 1,182 s each on 8 vCPUs (AMD EPYC 9755).", "a search for paths with PET-MAD, and its r²SCAN+rVV10 saddles in our DFT code, 2 runs (96 atoms): 1,298 to 1,958 s each on 16 vCPUs (AMD EPYC 9755).", "r²SCAN+rVV10 single points in our DFT code, with a search for lower electronic states and Bader charges (96 atoms): 2,514 s on 8 vCPUs (AMD EPYC 9755).", "the phases, bands and saddle relaxed again in r²SCAN, in our DFT code, with steps from PET-MAD (96 atoms): 2,172 s on 8 vCPUs (AMD EPYC 9755).", "tighter r²SCAN relaxations of the phases in our DFT code (96 atoms): 446 s on 8 vCPUs (AMD EPYC 9755).", "r²SCAN single points in our DFT code, with a search for lower electronic states (96 atoms): 1,789 s on 8 vCPUs (AMD EPYC 9755).", "the phases, bands and saddle relaxed again in PBEsol, in our DFT code, with steps from PET-MAD (96 atoms): 1,354 s on 8 vCPUs (AMD EPYC 9755).", "tighter PBEsol relaxations of the phases in our DFT code (96 atoms): 324 s on 8 vCPUs (AMD EPYC 9755).", "PBEsol single points in our DFT code, with a search for lower electronic states (96 atoms): 286 s on 8 vCPUs (AMD EPYC 9755).", "the phases, bands and saddle relaxed again in LDA, in our DFT code, with steps from PET-MAD (96 atoms): 3,206 s on 8 vCPUs (AMD EPYC 9755).", "tighter LDA relaxations of the phases in our DFT code (96 atoms): 319 s on 8 vCPUs (AMD EPYC 9755).", "LDA single points in our DFT code, with a search for lower electronic states (96 atoms): 314 s on 8 vCPUs (AMD EPYC 9755).", "HSE06 single points in our DFT code, with a search for lower electronic states, 2 runs (96 atoms): 79 s each on one H100.", "r²SCAN+rVV10 single points in our DFT code, with a search for lower electronic states and Berry phases (96 atoms): 3,019 s on 8 vCPUs (AMD EPYC 9755).", "r²SCAN single points in our DFT code, with a search for lower electronic states and Berry phases (96 atoms): 2,718 s on 8 vCPUs (AMD EPYC 9755).", "PBEsol single points in our DFT code, with a search for lower electronic states and Berry phases (96 atoms): 858 s on 8 vCPUs (AMD EPYC 9755).", "LDA single points in our DFT code, with a search for lower electronic states and Berry phases (96 atoms): 638 s on 8 vCPUs (AMD EPYC 9755).", "r²SCAN+rVV10 single points in our DFT code, with a search for lower electronic states, 3 runs (96 atoms): 276 to 682 s each on 8 vCPUs (AMD EPYC 9755)."]}